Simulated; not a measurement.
{"formula": "Cu2HgGeTe2Se2", "space_group": "C2", "property": "surface energy and work function", "of": {"face": "(1 0 0)", "termination": "half a plane of Cu, with Te at 1.24 Å beneath it as cut"}, "method": {"name": "r²SCAN+rVV10 on a slab", "program": "dft", "known_error": "In our r²SCAN tests, work functions were 0.2 eV too low on average and up to 0.7 (37 faces of 16 crystals), and five elements' mean surface energies within 21% of measurement; compounds' are untested."}, "notes": ["The surface stress is rough: in our test on one face of a metal, it went from 0.8 to 1.9 N/m with the mesh and the thickness.", "The cut leaves half of one plane on each side, and a face that ends in a whole plane can have very different values.", "The cut breaks 5.6 Cu–Se (2.39 Å) and 5.6 Cu–Te (2.56 Å) bonds per nm², for the two new faces together.", "The slab is bare and stoichiometric. A learned potential (PET-OMat) chose its cut and starting positions, from which r²SCAN+rVV10 relaxed it. A reconstruction may have been missed, and no other thickness was tried.", "The values leave out spin–orbit coupling.", "The remaining notes are on the crystal's structure and ground state.", "r²SCAN+rVV10 puts Cu's and Ag's filled d levels too high, so such a compound's gap is typically 0.6 to 1.1 eV too narrow, and can close."], "caution": "Some of these results are doubtful; see the notes after them.", "structure": {"cell": {"a": 12.838, "b": 5.965, "c": 5.95, "beta": 116.75}, "sites": [["Cu", "4c", 0.2498, 0, 0.2773], ["Hg", "2a", 0, 0.5035, 0], ["Ge", "2b", 0, 0.0315, 0.5], ["Te", "4c", 0.1416, 0.7773, 0.8699], ["Se", "4c", 0.134, 0.2424, 0.3976]], "relaxed_in": "r²SCAN+rVV10", "starting_structure": "a calculated one from the Open Quantum Materials Database", "slab": {"atoms": 24, "thickness_A": 17.2, "surface_cell": {"a": 5.95, "b": 5.96, "gamma": 90.0}}}, "values": {"surface_energy_J_per_m2": 0.44, "work_function_eV": null, "tensile_surface_stress_averaged_over_directions_N_per_m": 0.3, "outer_atoms_move_out_from_slab_middle_A": {"Cu": -1.2}}, "ground_state": {"method": "r²SCAN+rVV10", "program": "dft", "energy_above_hull_meV_per_atom": 20, "magnetic_order": "none"}, "notes_on_the_results": {"notes": ["The crystal has next to no gap, but the slab has one of 0.42 eV, and its Fermi level is taken at the middle of that. So its levels are unreliable, and aren't given as values.", "Relaxing moves Cu atoms by up to 1.2 Å, so the values are of a face that has rearranged, and may no longer end as it was cut."]}, "run_times": {"this_property": ["The learned potential PET-OMat, first guess at the structure, which DFT may not use (8 atoms): 9 s on 4 vCPUs (AMD EPYC).", "The learned potential PET-OMat, screening and relaxations of candidate slabs, 3 runs (at most 112 atoms): from 59 s (1 face) to 5.2 min (15 faces) on 16 vCPUs (AMD EPYC), summing to 7.4 min.", "r²SCAN+rVV10 relaxation in a fixed cell, 4 runs (cell with vacuum): from 2.2 min (24 atoms, 49 k-points, 7 steps) to 6.0 min (48 atoms, 24 k-points, 8 steps) on 16 vCPUs, summing to 15 min.", "r²SCAN+rVV10 single point, 2 runs: 5 s (8 atoms, 1,200 k-points) and 6 s (24 atoms, 100 k-points, cell with vacuum) on one H100 GPU.", "r²SCAN+rVV10 single point, 6 runs: from 79 s (8 atoms, 1,040 k-points) to 4.5 min (48 atoms, 40 k-points, cell with vacuum) on 16 vCPUs (AMD EPYC), summing to 17 min.", "r²SCAN+rVV10 single point with band energies (24 atoms, 100 k-points, bands at 28 k-points, cell with vacuum): 7 s on one H100 GPU.", "r²SCAN+rVV10 single point with band energies, 2 runs (48 atoms, cell with vacuum): 4.3 min (50 k-points, bands at 18 k-points) and 5.6 min (40 k-points, bands at 17 k-points) on 16 vCPUs (AMD EPYC).", "Together these used 13 vCPU-hours and 19 s of an H100.", "These runs were for 4 cuts of its faces together."]}}